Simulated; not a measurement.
{"formula": "Ge2SeS3", "space_group": "Cm", "property": "electronic permittivity and Born charges", "method": {"name": "HSE06 perturbation theory, with the ions held, on the structure from r²SCAN+rVV10", "program": "dft", "known_error": "In our tests of HSE06 on 19 crystals without moments, the electronic permittivity was typically 2% from the measured one, and at worst 35% too low."}, "notes": ["The indices and the reflectance, at normal incidence, hold well below the gap and above the vibrations, and the polarisability is by Clausius and Mossotti's relation. A single permittivity is a mean over directions, and the single index and the reflectance follow from the mean electronic permittivity. The principal indices are listed lowest first, and the birefringence is their spread.", "Tensors have x along a and y in the plane of a and b, and a Born tensor is that of the atom at its site's listed position, with a row for each direction of the field. An element's sites are numbered in the structure's order.", "The structure's stability wasn't tested in HSE06.", "The remaining notes are on the crystal's structure and ground state.", "The gap in r²SCAN+rVV10 is typically 20 to 30% too narrow, by our tests."], "structure": {"cell": {"a": 10.684, "b": 5.924, "c": 6.087, "beta": 123.72}, "sites": [["Ge", "4b", 0, 0.2481, 0], ["Se", "2a", 0.367, 0, 0.6424], ["S", "2a", 0.1325, 0, 0.9321], ["S", "2a", 0.6237, 0, 0.3258], ["S", "2a", 0.8732, 0, 0.0813]], "relaxed_in": "r²SCAN+rVV10", "starting_structure": "a calculated one from the Open Quantum Materials Database"}, "values": {"electronic_permittivity": 4.57, "refractive_index": 2.14, "principal_refractive_indices": [1.921, 2.028, 2.429], "birefringence": 0.508, "reflectance_below_the_gap": 0.131, "electronic_polarisability_Å3_per_formula_unit": 20.8, "electronic_permittivity_tensor": [[3.81, 0, 0.19], [0, 5.9, 0], [0.19, 0, 3.99]], "born_charges_e": [{"site": "Ge", "mean": 2.57, "tensor": [[1.6, -0.03, 0.08], [-0.02, 4.42, -0.12], [0.08, -0.13, 1.67]]}, {"site": "Se", "mean": -1.02, "tensor": [[-0.39, 0, -0.14], [0, -1.84, 0], [-0.05, 0, -0.84]]}, {"site": "S1", "mean": -1.38, "tensor": [[-1.13, 0, 0.06], [0, -2.35, 0], [-0.06, 0, -0.67]]}, {"site": "S2", "mean": -1.37, "tensor": [[-0.56, 0, -0.21], [0, -2.28, 0], [-0.1, 0, -1.26]]}, {"site": "S3", "mean": -1.36, "tensor": [[-1.13, 0, 0.13], [0, -2.38, 0], [0.04, 0, -0.57]]}]}, "ground_state": {"method": "r²SCAN+rVV10", "program": "dft", "energy_above_hull_meV_per_atom": 42, "magnetic_order": "none"}, "run_times": {"this_property": ["HSE06 single point (6 atoms, 3×3×3 k-mesh): 8 s on 16 vCPUs (AMD EPYC).", "HSE06 DFPT permittivity and Born charges with their ground state (6 atoms, 3×3×3 k-mesh, 4×4×4 k-mesh for the field's response in a reduced basis, 8×8×8 k-mesh for the sum of the electric susceptibility, 2×2×2 k-mesh for the exact exchange in that response): 7.5 min on 32 vCPUs (AMD EPYC).", "Together these used 4.1 vCPU-hours."]}}